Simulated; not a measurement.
{"formula": "Mg2TeS", "space_group": "I-42d", "property": "spin–orbit splittings at the band edges", "method": {"name": "r²SCAN with spin–orbit coupling", "program": "dft", "known_error": "In our tests on 11 semiconductors with no atom heavier than tellurium, r²SCAN's split-off energies were typically 5% under the measured ones (in Carrier and Wei, arXiv:cond-mat/0403409), while its gaps are usually too narrow, and its spin splittings have had only one test against measurement (Sakano et al., arXiv:1205.3005)."}, "notes": ["The bands, and so the gap, were made self-consistent with spin–orbit coupling, with no atom moved.", "The remaining notes are on the crystal's structure and ground state.", "The gap in r²SCAN+rVV10 is typically 20 to 30% too narrow, by our tests.", "With spin–orbit coupling a gap in r²SCAN+rVV10 is usually too narrow, so it needn't be nearer the real one than the gap without."], "caution": "Some of these results are doubtful; see the notes after them.", "values": {"r²SCAN_gap_without_the_coupling_eV": 3.17, "r²SCAN_gap_with_the_coupling_eV": 3.05, "valence_top_at": "Γ", "conduction_bottom_at": "Γ", "valence_spin_splitting_meV": 0, "valence_spin_splitting_coefficient_α_eV_Å": "under 0.05", "conduction_spin_splitting_meV": 0, "conduction_spin_splitting_coefficient_α_eV_Å": "under 0.05"}, "structure": {"cell": {"a": 6.052, "c": 11.97}, "sites": [["Mg", "8d", 0.2935, 0.25, 0.125], ["Te", "4a", 0, 0, 0], ["S", "4b", 0, 0, 0.5]], "relaxed_in": "r²SCAN+rVV10", "starting_structure": "a calculated one from the Alexandria database"}, "ground_state": {"method": "r²SCAN+rVV10", "program": "dft", "energy_above_hull_meV_per_atom": 55, "magnetic_order": "none"}, "notes_on_the_results": {"notes": ["Without the coupling, the valence edge at Γ has three levels within 302 meV. With it, the second pair of levels there lies 243 meV lower than the first, and the third 734 meV lower. The closest fit to one threefold level has a split-off energy of 569 meV. That doesn't count as a value, since levels so far apart may be unrelated, and fit by chance.", "Without the coupling, the conduction edge isn't a threefold level that lies clear of the other bands, so it gets no split-off energy.", "Spins at the valence edge: the band's two branches lie within 1 meV of each other. Near Γ they have no splitting that is linear in k, or one with a coefficient under 0.05 eV Å.", "Spins at the conduction edge: the band's two branches lie within 1 meV of each other. Near Γ they have no splitting that is linear in k, or one with a coefficient under 0.05 eV Å.", "The remaining notes are on the crystal's structure and ground state.", "Learned potentials relaxed some other structures of this formula and put them higher, and DFT didn't calculate them, so one may still be lower."]}, "run_times": {"this_property": ["r²SCAN single point, 2 runs (8 atoms): 8 s (75 k-points) and 15 s (200 k-points) on 4 vCPUs (Intel Xeon).", "r²SCAN single point with band energies, 2 runs (8 atoms, 75 k-points): 9 s (bands at 10 k-points) and 11 s (bands at 49 k-points) on 4 vCPUs (Intel Xeon 6975P-C).", "r²SCAN+SOC single point with band energies (8 atoms, 75 k-points, with a search for the band edges over many further k-points): 19 s on 16 vCPUs (AMD EPYC).", "Together these used 7.9 vCPU-minutes."]}}